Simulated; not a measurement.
{"formula": "Hf4PN3", "space_group": "P6_3/mmc", "property": "band gap", "method": {"name": "HSE06, without phonons or spin–orbit coupling, but for the values that name the coupling", "program": "dft", "known_error": "In our tests HSE06 closed several narrow gaps, of up to 0.3 eV, and an optical one of 0.75 eV. A zero can also be false where the real crystal has a lower symmetry."}, "notes": ["The calculation keeps the crystal's symmetry, so it could miss a gap that needs orbitals or charges to order, or atoms to pair."], "structure": {"cell": {"a": 3.275, "c": 22.41}, "sites": [["Hf", "4e", 0, 0, 0.1711], ["Hf", "4f", "1/3", "2/3", 0.0599], ["P", "2c", "1/3", "2/3", 0.25], ["N", "2a", 0, 0, 0], ["N", "4f", "1/3", "2/3", 0.6127]], "relaxed_in": "r²SCAN", "starting_structure": "a calculated one from the Open Quantum Materials Database"}, "values": {"band_gap_eV": 0.0, "band_gap_with_spin_orbit_eV": 0.0}, "ground_state": {"method": "r²SCAN", "program": "dft", "energy_above_hull_meV_per_atom": 98, "band_gap_eV": 0.0, "band_gap_with_spin_orbit_eV": 0.0, "magnetic_order": "none"}, "notes_on_the_results": {"notes": ["The valence and conduction bands overlap, by at least 0.57 eV.", "When HSE06 is made self-consistent with spin–orbit coupling, any gap is still under 0.05 eV."]}, "run_times": {"this_property": ["HSE06 single point with band energies (16 atoms, 128 k-points, bands at 10 k-points): 1.9 min on 16 vCPUs (Intel Xeon).", "HSE06+SOC single point with band energies (16 atoms, 128 k-points, bands at 2 k-points): 9.0 min on 16 vCPUs (AMD EPYC).", "Together these used 2.9 vCPU-hours."]}}